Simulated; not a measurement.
{"series": "Displacing an atom X, bonded to 3 A, in crystals AX2 of the 2H structure, with the kick's direction fixed (about 3° off [1 1 −2 0], 47° from pointing at a bonded neighbour)", "what_changes": "the crystal", "about": "These values are gathered from the members' own records, and the series may have further members that aren't given here. A pair of members is compared in the methods that have both. The methods disagree on it if two put it in opposite orders, each by more than any stated margin, and it's otherwise too close to tell if one is within that margin. Signs are counted likewise. A percentage is null where the mean size is within the margin. Agreement between methods doesn't show that they're right.", "quantities": [{"quantity": "the threshold displacement energy for any lasting damage, in eV", "methods_and_checks": ["Molecular dynamics in r²SCAN, in VASP, from rest, in cells of about 140 to 200 atoms. The damage may be among any of the crystal's elements, and not only the struck one. In crystals of this sort these thresholds haven't been checked against measurements. In oxides, the same method's least thresholds for O came out 60% and 72% under two measured ones."], "members": [{"member": "S in MoS2", "note": "This direction was run again in a slightly larger cell of another shape. The first, which other directions use, repeats along the kick after only five S atoms, and in WSe2 a chain of replacements moved all five. This is the bulk crystal, in which the next layer stops an atom that would leave a monolayer.", "r²SCAN": 21.6}, {"member": "S in WS2", "note": "This direction was run again in a slightly larger cell of another shape. The first, which other directions use, repeats along the kick after only five S atoms, and in WSe2 a chain of replacements moved all five. This is the bulk crystal, in which the next layer stops an atom that would leave a monolayer.", "r²SCAN": 23.7}, {"member": "Se in WSe2", "note": "This direction was run again in a slightly larger cell of another shape. The first, which other directions use, repeats along the kick after only five Se atoms, and in WSe2 a chain of replacements moved all five. This is the bulk crystal, in which the next layer stops an atom that would leave a monolayer.", "r²SCAN": 28.4}]}, {"quantity": "the threshold displacement energy for a vacancy and an interstitial, in eV", "methods_and_checks": ["Molecular dynamics in r²SCAN, in VASP, from rest, in cells of about 140 to 200 atoms. The damage may be among any of the crystal's elements, and not only the struck one. In crystals of this sort these thresholds haven't been checked against measurements. In oxides, the same method's least thresholds for O came out 60% and 72% under two measured ones."], "members": [{"member": "S in MoS2", "note": "This direction was run again in a slightly larger cell of another shape. The first, which other directions use, repeats along the kick after only five S atoms, and in WSe2 a chain of replacements moved all five. This is the bulk crystal, in which the next layer stops an atom that would leave a monolayer.", "r²SCAN": 21.6}, {"member": "S in WS2", "note": "This direction was run again in a slightly larger cell of another shape. The first, which other directions use, repeats along the kick after only five S atoms, and in WSe2 a chain of replacements moved all five. This is the bulk crystal, in which the next layer stops an atom that would leave a monolayer.", "r²SCAN": 23.7}, {"member": "Se in WSe2", "note": "This direction was run again in a slightly larger cell of another shape. The first, which other directions use, repeats along the kick after only five Se atoms, and in WSe2 a chain of replacements moved all five. This is the bulk crystal, in which the next layer stops an atom that would leave a monolayer.", "r²SCAN": 28.4}]}, {"quantity": "the energy stored in the relaxed damage that the weakest damaging kick leaves, in eV", "methods_and_checks": ["Single points in VASP, without spin, on the damage that r²SCAN's molecular dynamics left, relaxed in r²SCAN. The members' damage may be of different kinds. These energies haven't been checked against measurements."], "members": [{"member": "S in MoS2", "note": "This direction was run again in a slightly larger cell of another shape. The first, which other directions use, repeats along the kick after only five S atoms, and in WSe2 a chain of replacements moved all five. This is the bulk crystal, in which the next layer stops an atom that would leave a monolayer.", "r²SCAN": 6.04, "PBEsol": 5.6, "RPBE": 5.89, "HSE06": 6.08}, {"member": "S in WS2", "note": "This direction was run again in a slightly larger cell of another shape. The first, which other directions use, repeats along the kick after only five S atoms, and in WSe2 a chain of replacements moved all five. This is the bulk crystal, in which the next layer stops an atom that would leave a monolayer.", "r²SCAN": 6.46, "PBEsol": 6.04, "RPBE": 6.34, "HSE06": 6.54}, {"member": "Se in WSe2", "note": "This direction was run again in a slightly larger cell of another shape. The first, which other directions use, repeats along the kick after only five Se atoms, and in WSe2 a chain of replacements moved all five. This is the bulk crystal, in which the next layer stops an atom that would leave a monolayer.", "r²SCAN": 6.82, "PBEsol": 6.25, "RPBE": 6.64, "HSE06": 6.86}], "agreement": {"margin": 0.2, "all methods": {"on_each_member's_sign": {"agree": 3, "disagree": 0}, "on_each_pair's_order": {"agree": 3, "disagree": 0}}, "PBEsol against r²SCAN": {"on_each_member's_sign": {"agree": 3, "disagree": 0}, "on_each_pair's_order": {"agree": 3, "disagree": 0}, "mean_difference": -0.477, "mean_absolute_difference_as_percent_of_the_mean_size": 7.4, "mean_absolute_difference_in_changes_between_members_as_percent_of_their_mean_size": 19.2}, "RPBE against r²SCAN": {"on_each_member's_sign": {"agree": 3, "disagree": 0}, "on_each_pair's_order": {"agree": 3, "disagree": 0}, "mean_difference": -0.15, "mean_absolute_difference_as_percent_of_the_mean_size": 2.3, "mean_absolute_difference_in_changes_between_members_as_percent_of_their_mean_size": 7.7}, "HSE06 against r²SCAN": {"on_each_member's_sign": {"agree": 3, "disagree": 0}, "on_each_pair's_order": {"agree": 3, "disagree": 0}, "mean_difference": 0.0533, "mean_absolute_difference_as_percent_of_the_mean_size": 0.8, "mean_absolute_difference_in_changes_between_members_as_percent_of_their_mean_size": 5.1}}}]}